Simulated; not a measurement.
{"formula": "YScIrCu", "space_group": "F-43m", "property": "relaxed structure and formation energy", "method": {"name": "r²SCAN", "program": "dft", "known_error": "On alloys and other crystals with few anions or none in our tests, it missed measured formation enthalpies by 0.05 eV per atom and volumes by 1.5% on average. Its competing phases and elements may have used any of our builds. Put on one zero, their energies agreed within 0.13 meV per atom in nine of ten, but about one magnetic run in fifty ended in another state."}, "notes": ["A learned potential took the relaxation's first steps, and DFT finished it. No distortion of lower symmetry was looked for, except any that an order of spins or orbitals brings, so the crystal may be unstable against one.", "The values with spin–orbit coupling rest on a further run, with no atom moved. All the others leave it out.", "The hull is built from a list of measured and predicted phases of these elements, in the same method. Most of those were relaxed by a learned potential and then loosely by DFT, which in a few left the potential's cell as it was.", "In our tests the cohesive energies of 22 transition metals missed by 0.4 eV per atom on average, and a compound carries its elements' errors in proportion.", "The states at the Fermi level are averaged over about 0.1 eV.", "Our list of phases has no other structure of this formula, so none was compared."], "values": {"formation_energy_eV_per_atom": -0.631, "energy_above_hull_meV_per_atom": 58, "cohesive_energy_eV_per_atom": 5.42, "band_gap_eV": 0.0, "states_at_fermi_level_per_eV_per_atom": 0.57, "unenhanced_sommerfeld_coefficient_mJ_per_K2_per_mol_of_atoms": 1.35, "density_g_per_cm3": 8.73, "volume_Å3_per_atom": 18.52, "magnetic_order": "none", "formation_energy_with_spin_orbit_eV_per_atom": -0.623, "band_gap_with_spin_orbit_eV": 0.0, "states_at_fermi_level_with_spin_orbit_per_eV_per_atom": 0.54, "dimensions_of_bonding": 3, "is_polar": false, "nearest_neighbours_Å": {"Sc–Ir": 2.89, "Y–Cu": 2.89, "Y–Ir": 2.89}, "neighbours": {"Y": "4 Ir at 2.89 Å, 4 Cu at 2.89 Å and 6 Sc at 3.33 Å", "Sc": "4 Ir at 2.89 Å, 4 Cu at 2.89 Å and 6 Y at 3.33 Å", "Ir": "4 Y at 2.89 Å, 4 Sc at 2.89 Å and 6 Cu at 3.33 Å", "Cu": "4 Y at 2.89 Å, 4 Sc at 2.89 Å and 6 Ir at 3.33 Å"}, "lowest_mixture_of_other_formulas": [{"formula": "YCu2", "space_group": "Imma", "share_of_atoms": 0.3, "formation_energy_eV_per_atom": -0.244, "structure_is_from": "the Materials Project"}, {"formula": "Sc6Ir5Cu", "space_group": "Immm", "share_of_atoms": 0.3, "formation_energy_eV_per_atom": -0.995, "structure_is_by_analogy": true}, {"formula": "YScIr", "space_group": "Pnma", "share_of_atoms": 0.3, "formation_energy_eV_per_atom": -0.846, "structure_is_by_analogy": true}, {"formula": "Y2IrCu", "space_group": "P2_1/m", "share_of_atoms": 0.1, "formation_energy_eV_per_atom": -0.636, "structure_is_from": "Alexandria"}], "energy_above_that_mixture_meV_per_atom": 58}, "structure": {"cell": {"a": 6.667}, "sites": [["Y", "4a", 0, 0, 0], ["Sc", "4b", 0.5, 0.5, 0.5], ["Ir", "4c", 0.25, 0.25, 0.25], ["Cu", "4d", 0.75, 0.75, 0.75]], "relaxed_in": "r²SCAN", "before_relaxation": {"source": "a calculated one from the Alexandria database", "space_group": "F-43m", "cell": {"a": 6.714}, "sites": [["Y", "4a", 0, 0, 0], ["Sc", "4b", 0.5, 0.5, 0.5], ["Ir", "4c", 0.25, 0.25, 0.25], ["Cu", "4d", 0.75, 0.75, 0.75]]}}, "notes_on_the_results": {"notes": ["The formation energy is relative to hcp Y (ferromagnetic in r²SCAN, unlike the real metal; the moments lower that metal by about 40 meV per Y atom), hcp Sc (ferromagnetic in r²SCAN, unlike the real metal; the moments lower that metal by about 40 meV per Sc atom), fcc Ir and fcc Cu.", "No lower state came from starting with parallel or opposed spins."]}, "run_times": {"relaxation_and_ground_state": ["The learned potential PET-MAD, first guess at the structure, which DFT may not use (4 atoms): 16 s on 4 vCPUs (AMD EPYC).", "r²SCAN single point, 8 runs: from 6 s (4 atoms, 8×8×8 k-mesh, light settings) to 17 s (8 atoms, 256 k-points, spin-polarised, light settings) on 4 vCPUs (AMD EPYC), summing to 78 s.", "r²SCAN relaxation, 2 runs (4 atoms, 4 steps): 9 s (8×8×8 k-mesh) and 20 s (14×14×14 k-mesh) on 4 vCPUs (AMD EPYC).", "r²SCAN single point with band energies (4 atoms, 9×9×9 k-mesh, bands at 108 k-points): 9 s on 4 vCPUs (AMD EPYC).", "r²SCAN single point with density of states (4 atoms, 12×12×12 k-mesh): 13 s on 4 vCPUs (AMD EPYC).", "r²SCAN+SOC single point with density of states (4 atoms, 12×12×12 k-mesh): 12 s on 16 vCPUs (AMD EPYC).", "Together these used 13 vCPU-minutes."]}}